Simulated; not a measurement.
{"material": "amorphous SiO₂/largely crystalline HfO₂ with an oxide layer of 75% Nb and 25% Sc", "family": "dipole layers between amorphous silica and largely crystalline hafnia", "design": {"dopant": "Sc", "codopant": "Nb", "share": 75}, "added_cations_1e14_per_cm2": {"Nb": 5.44, "Sc": 1.81}, "method": "Learned potentials made this structure. NEP89 quenched the two films, and PET-MAD relaxed them, and then, with every mass set to 25 u, melted the middle of the stack at 5000 K, held it at 3200 K for 4.5 ps, cooled it to 1400 K in 9 ps and then to 100 K, and relaxed it. r²SCAN at 500 eV (PAW, Γ point, dipole correction) then relaxed it for up to 12 steps, towards 0.12 eV/Å. Atoms tagged 0 stayed where the potentials put them, and those tagged 2 moved as one body. The undoped stacks' and crystalline oxides' values were calculated beforehand in the DFT code, with the same PAW files. A threshold shift is the vacuum step of a blank, which is the same stack with a layer of HfO₂, less this stack's.", "check_against_measurements": "This method missed its check: for six elements, differences between mean shifts were 0.32 V off, where 0.25 was allowed and predicting no change gives 0.44. That supports a large change's direction, and not its size. The other quantities are unchecked. No measured shift was compared for Nb. Measured with Sc alone, in other stacks: −0.05 V for a whole film of its oxide, with fixed charge taken out (Adachi et al., ECS Transactions 11(4), 157, 2007).", "limits": "There is no silicon channel, gate metal or fixed charge, and the layer was put at the interface by hand. The potentials have no explicit long-range electrostatics. PET-MAD's energies favour large dipoles more than r²SCAN's do, so it probably exaggerates differences between layers. The slab's free faces can set its gap. The melt's height is fixed by an assumed volume for each oxide, which the added thickness mostly repeats.", "note": "This is one small glass. Its step scatters from glass to glass by 0.6 to 1.2 V, depending on the layer, so only the mean of many is a prediction. A state's shares are as the DFT code divides it among the atoms, and another division would give other shares.", "zero_of_the_shifts": "The blank only adds HfO₂ to HfO₂, which should shift nothing, yet its vacuum step lies 0.26 ± 0.05 V from that of the stack with no layer, for an unknown cause. So the zero of these shifts is unsure by about that much, and those from the blank were mostly more negative than the measured ones. This layer's mean shift is negative from the blank and positive from the stack with no layer, so the calculation doesn't show which way it moves a threshold.", "threshold_shift_of_all_cells_V": {"mean": -0.205, "standard_error": 0.066, "cells": 126, "mean_from_the_stack_with_no_layer": 0.056}, "r2SCAN": {"vacuum_step_hafnia_less_silica_eV": -0.598, "slab_gap_eV": 3.053, "highest_filled_state_shares": {"Si": 0.0, "O": 0.96, "Hf": 0.04, "Sc": 0.0, "Nb": 0.0}, "lowest_empty_state_shares": {"Si": 0.0, "O": 0.32, "Hf": 0.04, "Sc": 0.02, "Nb": 0.62}, "threshold_shift_V": -0.798, "largest_force_left_eV_per_angstrom": 0.112, "dopants": {"Nb": {"effective_coordination_number": 4.84, "oxygen_bond_angstrom": 1.925, "share_of_its_oxygens_on_Si": 0.23, "share_of_its_oxygens_on_Hf": 0.54}, "Sc": {"effective_coordination_number": 4.18, "oxygen_bond_angstrom": 2.045, "share_of_its_oxygens_on_Si": 0.33, "share_of_its_oxygens_on_Hf": 0.44}}, "Si_O_Si_bridges": 44, "oxygens_on_one_Si": 8, "O_O_bonds": 0}, "structure_from_the_learned_potentials": {"cell_angstrom": [10.5, 10.5, 29.0], "elements": "Si O O Si O O O O O O O O O O Si O O O O Si O Si O Si O O O Si O O Si O Si Si O O O O O Si O O Si Si Si Si Si O O O O O O Si Si O O O Si Si Si Si O O O O O O Si Si O O O O Hf O O Hf Hf O O Hf O O O O O Hf Hf O O Hf Hf O O Hf O O O O O Hf O O O Hf Hf Hf O O Hf O O O Hf O O O O O O O O Hf O Hf Hf Hf Hf O O O O O O O O Hf Hf Hf Hf O O O O O O Sc Nb O O Nb O O O O Nb Nb O O O O Nb O Sc O Nb O O O", "tags": "10011111001101001000000010101101100110010001010000011001001111001111100122122122222111111222112121112121222112121222112211221121211122121222111111111111111111111111111111", "positions_angstrom": [[5.397, 4.895, 9.66], [6.033, 1.217, 6.129], [3.886, 8.082, 8.445], [3.218, 3.103, 10.883], [0.908, 1.736, 11.661], [0.938, 6.75, 11.725], [10.337, 0.435, 9.489], [6.914, 4.573, 10.113], [4.447, 2.524, 7.856], [1.002, 2.716, 5.092], [3.407, 2.481, 12.353], [7.223, 1.844, 10.424], [8.086, 0.843, 7.815], [1.442, 7.884, 9.544], [3.244, 1.565, 8.385], [6.092, 9.52, 7.661], [2.239, 4.417, 10.838], [9.304, 9.105, 7.864], [6.905, 5.936, 5.858], [1.547, 9.244, 5.696], [5.449, 5.414, 8.108], [9.769, 4.477, 8.325], [0.288, 3.91, 7.225], [2.596, 6.413, 5.819], [6.762, 10.401, 12.204], [10.462, 9.365, 5.417], [8.026, 9.88, 9.988], [6.982, 0.121, 6.831], [4.28, 6.255, 13.123], [4.599, 3.6, 10.209], [2.14, 1.703, 5.707], [0.301, 4.623, 12.495], [4.493, 6.99, 11.728], [4.805, 9.402, 8.632], [7.857, 9.764, 5.763], [8.923, 3.31, 9.068], [3.208, 8.007, 11.508], [8.753, 5.523, 7.635], [1.642, 5.239, 5.221], [3.665, 2.416, 13.966], [5.622, 3.816, 5.956], [9.032, 7.354, 5.8], [8.516, 5.862, 6.071], [7.777, 0.502, 11.129], [4.952, 2.414, 6.305], [0.207, 0.427, 11.088], [9.152, 8.893, 6.229], [4.192, 6.049, 5.8], [2.104, 0.169, 5.155], [2.278, 7.878, 5.114], [9.487, 4.816, 5.21], [2.752, 1.93, 9.857], [0.927, 9.511, 11.521], [5.515, 5.344, 6.472], [2.284, 7.912, 8.196], [5.117, 9.724, 10.233], [2.138, 6.531, 7.374], [2.01, 1.713, 7.343], [8.984, 10.369, 8.773], [1.655, 8.124, 11.115], [0.841, 5.184, 11.044], [7.921, 3.33, 10.368], [3.814, 0.082, 8.223], [1.738, 9.137, 7.3], [0.036, 5.183, 9.648], [9.233, 0.652, 11.862], [4.632, 6.082, 10.428], [4.725, 9.557, 13.21], [5.532, 9.412, 11.797], [0.465, 4.179, 5.635], [3.65, 2.209, 5.358], [5.874, 7.834, 11.762], [7.197, 10.212, 23.841], [1.949, 3.201, 23.859], [7.57, 8.478, 19.803], [1.949, 10.205, 23.846], [4.393, 6.698, 23.908], [10.169, 6.647, 18.417], [5.822, 3.201, 22.367], [9.637, 3.205, 23.905], [7.197, 3.208, 23.835], [0.576, 10.206, 22.375], [9.638, 6.708, 23.898], [0.806, 0.029, 19.983], [5.977, 6.825, 20.274], [6.356, 8.476, 18.177], [6.041, 3.297, 20.183], [4.635, 2.966, 18.726], [7.434, 4.989, 19.878], [1.949, 6.708, 23.857], [4.393, 3.196, 23.902], [0.579, 3.207, 22.384], [2.027, 4.746, 19.799], [8.488, 3.405, 19.49], [9.962, 4.956, 22.089], [5.126, 10.156, 18.44], [1.985, 8.453, 21.895], [2.486, 2.968, 18.048], [6.069, 10.067, 20.234], [3.372, 3.2, 20.348], [7.234, 8.455, 21.89], [2.652, 8.624, 16.75], [9.96, 8.457, 22.083], [8.843, 1.2, 18.0], [1.988, 4.958, 21.902], [8.492, 8.456, 23.472], [3.241, 1.448, 23.48], [7.639, 1.589, 19.698], [0.836, 6.43, 20.093], [7.235, 4.963, 21.886], [2.041, 1.633, 19.827], [4.392, 10.198, 23.905], [9.083, 8.463, 18.157], [9.638, 10.206, 23.898], [8.488, 1.456, 23.469], [7.232, 1.456, 21.883], [0.297, 2.194, 16.649], [8.637, 6.619, 19.84], [9.961, 1.459, 22.085], [4.705, 1.449, 22.084], [3.79, 1.029, 19.014], [6.908, 8.72, 15.139], [4.711, 4.952, 22.092], [3.241, 8.448, 23.481], [9.788, 7.312, 14.461], [4.881, 6.903, 18.493], [8.489, 4.956, 23.472], [10.117, 10.18, 18.361], [5.823, 10.202, 22.372], [0.777, 3.168, 20.244], [7.114, 0.793, 15.284], [1.994, 9.578, 14.985], [1.985, 1.461, 21.895], [4.709, 8.45, 22.09], [6.177, 1.447, 18.319], [7.198, 6.707, 23.851], [4.766, 1.369, 14.385], [0.579, 6.706, 22.38], [5.828, 6.702, 22.378], [3.244, 4.949, 23.485], [8.732, 1.584, 16.006], [3.687, 8.61, 18.562], [9.807, 10.101, 16.163], [0.672, 4.891, 18.011], [6.526, 5.621, 18.184], [4.568, 9.919, 16.372], [2.269, 2.084, 14.847], [10.083, 2.638, 12.789], [0.525, 6.067, 13.983], [4.17, 3.928, 14.268], [10.063, 1.411, 14.405], [7.015, 4.814, 16.445], [4.038, 7.057, 16.466], [8.194, 3.498, 15.829], [0.334, 4.652, 15.145], [3.769, 5.314, 18.901], [1.066, 0.572, 15.502], [1.382, 3.76, 16.678], [8.63, 6.198, 16.815], [8.64, 3.448, 11.782], [6.028, 5.74, 15.183], [8.635, 10.225, 19.94], [4.057, 5.693, 14.925], [1.591, 0.019, 17.322], [8.6, 8.123, 15.962], [2.172, 6.648, 14.5], [5.668, 10.154, 14.833], [1.017, 7.781, 17.422], [2.841, 4.758, 16.122], [5.611, 3.688, 17.01]]}, "structure_after_r2SCAN": {"cell_angstrom": [10.5, 10.5, 29.0], "elements": "Si O O Si O O O O O O O O O O Si O O O O Si O Si O Si O O O Si O O Si O Si Si O O O O O Si O O Si Si Si Si Si O O O O O O Si Si O O O Si Si Si Si O O O O O O Si Si O O O O Hf O O Hf Hf O O Hf O O O O O Hf Hf O O Hf Hf O O Hf O O O O O Hf O O O Hf Hf Hf O O Hf O O O Hf O O O O O O O O Hf O Hf Hf Hf Hf O O O O O O O O Hf Hf Hf Hf O O O O O O Sc Nb O O Nb O O O O Nb Nb O O O O Nb O Sc O Nb O O O", "tags": "10011111001101001000000010101101100110010001010000011001001111001111100122122122222111111222112121112121222112121222112211221121211122121222111111111111111111111111111111", "positions_angstrom": [[5.401, 4.936, 9.666], [6.033, 1.217, 6.129], [3.886, 8.082, 8.445], [3.142, 3.211, 10.832], [0.834, 1.837, 11.613], [0.856, 6.869, 11.684], [10.312, 0.484, 9.464], [6.907, 4.558, 10.088], [4.447, 2.524, 7.856], [1.002, 2.716, 5.092], [3.245, 2.667, 12.327], [7.217, 1.835, 10.422], [8.086, 0.843, 7.815], [1.394, 7.917, 9.51], [3.244, 1.565, 8.385], [6.092, 9.52, 7.661], [2.192, 4.543, 10.72], [9.304, 9.105, 7.864], [6.905, 5.936, 5.858], [1.547, 9.244, 5.696], [5.449, 5.414, 8.108], [9.769, 4.477, 8.325], [0.288, 3.91, 7.225], [2.596, 6.413, 5.819], [6.738, 10.386, 12.198], [10.462, 9.365, 5.417], [8.022, 9.869, 9.98], [6.982, 0.121, 6.831], [3.889, 6.225, 13.013], [4.553, 3.678, 10.21], [2.14, 1.703, 5.707], [0.254, 4.747, 12.425], [4.384, 7.024, 11.732], [4.805, 9.402, 8.632], [7.857, 9.764, 5.763], [8.943, 3.304, 9.078], [3.167, 8.09, 11.407], [8.753, 5.523, 7.635], [1.642, 5.239, 5.221], [3.292, 2.581, 13.949], [5.622, 3.816, 5.956], [9.032, 7.354, 5.8], [8.516, 5.862, 6.071], [7.758, 0.483, 11.129], [4.952, 2.414, 6.305], [0.164, 0.508, 11.064], [9.152, 8.893, 6.229], [4.192, 6.049, 5.8], [2.104, 0.169, 5.155], [2.278, 7.878, 5.114], [9.487, 4.816, 5.21], [2.739, 1.982, 9.842], [0.921, 9.608, 11.478], [5.515, 5.344, 6.472], [2.284, 7.912, 8.196], [5.142, 9.681, 10.222], [2.138, 6.531, 7.374], [2.01, 1.713, 7.343], [8.976, 10.37, 8.772], [1.61, 8.216, 11.068], [0.801, 5.299, 10.992], [7.911, 3.32, 10.358], [3.814, 0.082, 8.223], [1.738, 9.137, 7.3], [-0.021, 5.268, 9.612], [9.209, 0.638, 11.851], [4.71, 6.173, 10.423], [4.521, 9.793, 13.1], [5.46, 9.455, 11.82], [0.465, 4.179, 5.635], [3.65, 2.209, 5.358], [5.742, 7.869, 11.98], [6.729, 10.501, 23.736], [1.481, 3.49, 23.754], [7.139, 8.739, 19.714], [1.481, 10.494, 23.742], [3.925, 6.987, 23.803], [9.742, 6.894, 18.32], [5.354, 3.49, 22.262], [9.169, 3.494, 23.8], [6.729, 3.497, 23.73], [0.108, 10.495, 22.27], [9.17, 6.997, 23.794], [0.334, 0.335, 19.882], [5.532, 7.086, 20.174], [5.923, 8.751, 18.12], [5.583, 3.561, 20.068], [4.18, 3.22, 18.604], [6.98, 5.251, 19.78], [1.481, 6.997, 23.752], [3.925, 3.485, 23.798], [0.111, 3.496, 22.279], [1.591, 5.031, 19.712], [8.024, 3.664, 19.393], [9.494, 5.245, 21.984], [4.64, 10.398, 18.358], [1.517, 8.742, 21.79], [2.077, 3.231, 17.932], [5.611, 10.369, 20.134], [2.928, 3.473, 20.246], [6.766, 8.744, 21.785], [2.23, 8.766, 16.598], [9.492, 8.746, 21.978], [8.348, 1.482, 17.884], [1.52, 5.247, 21.797], [8.024, 8.745, 23.367], [2.773, 1.737, 23.375], [7.133, 1.856, 19.587], [0.404, 6.722, 19.98], [6.767, 5.252, 21.781], [1.598, 1.921, 19.747], [3.924, 10.487, 23.8], [8.714, 8.727, 18.085], [9.17, 10.495, 23.793], [8.02, 1.745, 23.364], [6.764, 1.746, 21.778], [-0.08, 2.374, 16.618], [8.188, 6.874, 19.731], [9.493, 1.748, 21.98], [4.237, 1.738, 21.979], [3.311, 1.279, 18.909], [6.592, 8.933, 15.103], [4.243, 5.241, 21.988], [2.773, 8.737, 23.376], [9.489, 7.512, 14.278], [4.47, 7.15, 18.397], [8.021, 5.245, 23.367], [9.642, 10.492, 18.286], [5.355, 10.491, 22.268], [0.336, 3.465, 20.134], [6.731, 1.034, 15.206], [1.599, 9.788, 14.861], [1.517, 1.75, 21.79], [4.241, 8.739, 21.985], [5.687, 1.702, 18.19], [6.73, 6.996, 23.746], [4.314, 1.495, 14.443], [0.111, 6.996, 22.276], [5.36, 6.991, 22.273], [2.776, 5.238, 23.38], [8.331, 1.856, 15.901], [3.231, 8.817, 18.422], [9.398, 10.343, 16.09], [0.192, 5.109, 17.934], [6.136, 5.918, 18.063], [4.184, 10.073, 16.292], [1.8, 2.299, 14.653], [10.084, 2.794, 12.79], [0.25, 6.288, 13.862], [3.817, 4.049, 14.369], [9.685, 1.61, 14.351], [6.634, 5.09, 16.348], [3.713, 7.247, 16.362], [7.809, 3.762, 15.759], [-0.029, 4.842, 14.997], [3.333, 5.584, 18.809], [0.677, 0.757, 15.444], [0.922, 4.012, 16.602], [8.247, 6.46, 16.7], [8.6, 3.481, 11.781], [5.671, 5.966, 15.039], [8.166, 10.51, 19.829], [3.692, 5.849, 14.89], [1.185, 0.153, 17.218], [8.315, 8.356, 15.834], [1.856, 6.904, 14.472], [5.326, 10.348, 14.804], [0.596, 7.882, 17.176], [2.39, 5.025, 16.083], [5.195, 4.002, 16.923]]}, "run_times": ["melt and quench of 2 cells with the learned potential PET-MAD, 64 runs (170 atoms): 2,147 to 6,907 s each on 4 vCPUs (AMD EPYC, Intel Xeon).", "r²SCAN relaxation, 126 runs (170 atoms): 148 to 974 s each on 16 vCPUs (AMD EPYC, Intel Xeon).", "HSE06 single point, 4 runs (170 atoms): 543 to 800 s each on 16 vCPUs (AMD EPYC, Intel Xeon)."]}